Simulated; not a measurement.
{"formula": "Al2O3", "space_group": "Pnnm", "property": "relaxed structure and formation energy", "method": {"name": "r²SCAN", "program": "dft", "known_error": "On oxides and halides in our tests, it missed measured formation enthalpies by 0.07 eV per atom and volumes by 1% on average. Its competing phases and elements may have used any of our builds. Put on one zero, their energies agreed within 0.13 meV per atom in nine of ten, but about one magnetic run in fifty ended in another state."}, "notes": ["A learned potential took the relaxation's first steps, and DFT finished it. No distortion of lower symmetry was looked for, except any that an order of spins or orbitals brings, so the crystal may be unstable against one.", "The hull is built from a list of measured and predicted phases of these elements, in the same method. Most of those were relaxed by a learned potential and then loosely by DFT, which in a few left the potential's cell as it was.", "A label such as O1 counts that element's sites, in the structure's order.", "The formation energy is relative to fcc Al and O₂ molecules.", "The gap in r²SCAN is typically 20 to 30% too narrow, by our tests."], "values": {"formation_energy_eV_per_atom": -3.174, "energy_above_hull_meV_per_atom": 134, "cohesive_energy_eV_per_atom": 6.32, "band_gap_eV": 4.12, "gap_is_direct": true, "least_direct_gap_eV": 4.12, "density_g_per_cm3": 2.54, "volume_Å3_per_atom": 13.33, "magnetic_order": "none", "dimensions_of_bonding": 3, "is_polar": false, "nearest_neighbours_Å": {"Al–O": 1.67}, "neighbours": {"Al": "4 O (1 at 1.67, 2 at 1.79 and 1 at 1.80 Å) [AlO₄ tetrahedron, angles 103 to 113°]", "O1": "2 Al at 1.67 Å (180° apart)", "O2": "3 Al (2 at 1.79 and 1 at 1.80 Å)"}, "shortest_distances_of_other_pairs_Å": {"Al–Al": 3.0}, "lowest_mixture_of_other_formulas": [{"formula": "Al5O8", "space_group": "P6_3mc", "share_of_atoms": 0.975, "formation_energy_eV_per_atom": -3.071, "structure_is_from": "the Materials Project"}, {"formula": "Al", "share_of_atoms": 0.025}], "energy_above_that_mixture_meV_per_atom": -180}, "measured": ["Measured on Al2O3 (α, R-3c): band gap 8.8 eV (300 K).", "Measured on Al2O3 (R-3c): band gap 9.6 eV (XPS valence edge plus core-level electron energy loss onset).", "Measured on Al2O3 (phase not stated): band gap 8.86 eV (perpendicular).", "Measured on Al2O3 (α (sapphire), R-3c): band gap 8.8 eV.", "Measured on Al2O3 (α, R-3c): band gap 8.7 eV (single crystal).", "Measured on Al2O3 (sapphire, R-3c): band gap 9.0 eV (300 K).", "Measured on Al2O3 (phase not stated): cohesive energy 3081.9 kJ/mol, or 6.3883 eV per atom (atomization enthalpy from thermochemical formation enthalpies).", "Measured on Al2O3 (phase not stated): cohesive energy 6.33 eV per atom (atomization enthalpy at 298 K, from measured heats, thermochemical cycle).", "Measured on Al2O3 (corundum, R-3c): cohesive energy 731 kcal/mol.", "Measured on Al2O3 (phase not stated): density 3.98 g/cm³.", "Measured on Al2O3 (α, R-3c): density 3.95 g/cm³ (298 K).", "Measured on Al2O3 (corundum, R-3c): formation enthalpy -1675 kJ/mol.", "Measured on Al2O3 (corundum, R-3c): formation enthalpy -1675.7 kJ/mol (single crystal, 298.15 K, combustion calorimetry).", "Measured on Al2O3 (rhombohedral, R-3c): formation enthalpy -1675.7 kJ/mol, or -3.4735 eV/atom (298 K).", "Measured on Al2O3 (R-3c): volume 8.48 Å³/atom (diffraction).", "Measured on Al2O3 (R-3c): volume 8.53 Å³/atom (diffraction).", "Measured on Al2O3 (R-3c): volume 8.47 Å³/atom (diffraction)."], "structure": {"cell": {"a": 4.629, "b": 9.611, "c": 2.996}, "sites": [["Al", "4g", 0.0849, 0.1692, 0], ["O", "2a", 0, 0, 0], ["O", "4g", 0.2328, 0.7226, 0]], "relaxed_in": "r²SCAN", "before_relaxation": {"source": "a calculated one from the Alexandria database", "space_group": "Pnnm", "cell": {"a": 4.704, "b": 9.707, "c": 3.024}, "sites": [["Al", "4g", 0.0706, 0.1702, 0], ["O", "2a", 0, 0, 0], ["O", "4g", 0.2515, 0.7264, 0]]}}, "notes_on_the_results": {"notes": ["Through its 4 O, Al shares corners with 7 Al (Al–O–Al 113 to 180°).", "The crystal lies 134 meV per atom above another structure of this formula, a measured one (COD 2300448) in space group R-3c. That structure has a formation energy of −3.308 eV per atom and 8.5 Å³ per atom, and is listed with 10 atoms in its primitive cell. On its own mesh of k-points, that structure's gap is 7.1 eV in r²SCAN.", "No moments survive from a start with parallel spins.", "The band gap is direct, at Γ."]}, "run_times": {"relaxation_and_ground_state": ["The learned potential PET-MAD, first guess at the structure, which DFT may not use (10 atoms): 14 s on 4 vCPUs (AMD EPYC).", "r²SCAN single point, 2 runs (10 atoms): 11 s (288 k-points) and 12 s (64 k-points, spin-polarised) on 4 vCPUs (Intel Xeon).", "r²SCAN relaxation (10 atoms, 64 k-points, 7 steps): 11 s on 4 vCPUs (Intel Xeon).", "r²SCAN single point with band energies, 2 runs (10 atoms, 64 k-points): 8 s (bands at 4 k-points) and 12 s (bands at 98 k-points) on 4 vCPUs (Intel Xeon).", "Together these used 4.5 vCPU-minutes."]}}